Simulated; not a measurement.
{"material": "amorphous Hf₄₇Si₃₁Zr₁₃Mg₉ oxide", "nominal_atomic_percent": {"Hf": 16.15, "Mg": 3.09, "O": 65.64, "Si": 10.65, "Zr": 4.47}, "how_its_cells_were_made": "The learned potential PET-MAD-S 1.6 cooled 6 melts of about 99 atoms (starting temperature 3900 to 4400 K) at 86 to 97 K/ps, with its pressure corrected to DFT's, to 45% of their starting temperature, and then to 300 K in a few ps. VASP, in r²SCAN+rVV10 without spin, then relaxed each glass's atoms and volume at 0 K. Springs kept the hot anions from pairing. So fast a quench leaves more disorder than a real glass has, and the composition may really crystallise or unmix.", "cell": "Number 2 of 6. One cell's values scatter about the glass's.", "atoms_in_the_cell": {"Hf": 16, "Mg": 3, "O": 65, "Si": 10, "Zr": 5}, "structure": {"method": "A learned potential's quench, last relaxed in r²SCAN+rVV10 by our DFT code.", "cubic_cell_side_angstrom": 10.627, "positions_angstrom": {"Hf": [[2.59, 9.8, 1.1], [6.44, 6.02, 7.26], [5.63, 3.67, 4.68], [4.7, 2.18, 0.95], [8.19, 1.98, 4.88], [4.7, 0.14, 8.37], [0.91, 4.93, 8.39], [9.61, 3.87, 2.58], [9.93, 7.63, 7.99], [9.91, 0.52, 2.83], [2.9, 8.05, 8.82], [2.78, 4.18, 2.67], [1.21, 6.37, 0.65], [1.28, 2.34, 0.38], [3.91, 7.28, 3.13], [5.84, 8.24, 0.33]], "Mg": [[1.26, 5.44, 5.22], [6.52, 4.78, 2.09], [1.7, 8.28, 5.99]], "O": [[10.18, 5.54, 6.85], [4.23, 8.75, 1.58], [7.78, 7.42, 0.28], [1.32, 7.13, 7.76], [6.49, 9.69, 9.38], [6.72, 1.16, 7.9], [8.78, 0.62, 9.62], [3.65, 9.8, 9.8], [8.4, 4.88, 1.31], [2.33, 5.75, 9.62], [6.32, 4.07, 6.85], [3.56, 8.09, 5.15], [3.82, 0.27, 3.38], [0.85, 3.24, 9.35], [10.11, 4.89, 4.36], [7.82, 5.87, 5.6], [4.16, 3.95, 8.57], [0.36, 0.62, 7.42], [8.48, 9.85, 7.53], [10.49, 7.09, 2.02], [2.04, 8.32, 2.69], [5.74, 5.75, 4.02], [6.24, 5.45, 9.2], [1.94, 0.44, 5.33], [2.11, 4.62, 6.85], [4.39, 5.98, 7.01], [10.09, 8.94, 9.43], [0.84, 4.46, 1.72], [5.89, 1.08, 1.91], [6.82, 9.26, 1.79], [10.16, 2.17, 1.4], [5.78, 3.8, 0.29], [5.41, 10.14, 5.55], [4.76, 3.62, 2.79], [9.39, 0.45, 5.4], [8.01, 7.25, 3.51], [2.24, 2.5, 3.58], [3.04, 6.05, 1.5], [4.5, 7.24, 9.72], [2.85, 5.63, 4.0], [6.25, 7.64, 5.94], [10.08, 9.13, 3.41], [7.97, 0.4, 3.39], [5.11, 1.62, 9.7], [8.13, 3.67, 9.24], [6.18, 1.79, 4.74], [10.41, 8.83, 6.43], [0.8, 7.22, 4.67], [7.64, 3.66, 3.57], [2.21, 9.49, 7.43], [1.35, 0.25, 2.72], [8.15, 6.76, 8.21], [2.95, 1.15, 0.85], [4.59, 8.76, 7.55], [9.53, 10.01, 1.12], [9.88, 2.29, 3.8], [5.66, 8.21, 3.74], [3.08, 3.62, 0.67], [4.04, 3.52, 5.79], [3.16, 1.21, 7.62], [0.84, 0.39, 10.39], [5.53, 6.37, 1.3], [8.81, 3.4, 6.15], [10.3, 6.04, 9.73], [1.81, 8.21, 10.61]], "Si": [[0.54, 7.95, 3.29], [2.41, 0.9, 3.82], [3.75, 4.47, 7.06], [9.83, 10.32, 6.69], [10.0, 10.34, 10.22], [6.71, 7.01, 4.42], [7.61, 0.02, 8.67], [9.15, 4.9, 5.7], [1.94, 0.4, 6.98], [4.89, 8.68, 5.93]], "Zr": [[8.54, 8.3, 1.93], [6.28, 3.18, 8.79], [4.34, 5.31, 10.42], [8.22, 5.49, 10.01], [5.92, 10.49, 3.45]]}}, "density": {"method": "The volume that VASP's r²SCAN+rVV10 gave after the learned potential's quench.", "known_error": "It was 4% from the measured density (root mean square) in 45 oxide glasses and dense films.", "g_per_cm3": 6.51}, "thermal_conductivity": {"method": "Calculated by the harmonic theory of Allen and Feldman, in r²SCAN+rVV10 without spin, by our plane-wave PAW DFT code. That relaxed the cell's atoms again at its volume, to 0.003 eV/Å, and found its force constants by perturbation theory, at 500 eV and Γ. They were interpolated to 4×4×4 wavevectors, with the long-ranged forces of the Born charges. A mode's diffusivity sums its couplings to the others by the heat flux, and we gave that sum's delta function a Gaussian's standard deviation of 1.3 meV, which is four spacings of the lower half of the modes. The modes have Bose–Einstein statistics, and the structure is frozen at every temperature. Anharmonicity, the long free paths of sound waves, any electrons' heat and a film's interfaces are left out.", "known_error": "It usually reads low, and it failed its check on films. For about 55 bulk oxide glasses at room temperature, it gave a median 0.8 of the measured value, and 0.65 to 1.1 for eight in ten. About a quarter of those were measured as diffusivities, which we multiplied by our own heat capacities. For 19 oxide and nitride films the median was 0.8 too, but that range was 0.5 to 1.6, and it predicted the changes between one laboratory's films no better than assuming none. In–Zn and In–Ga–Zn oxides read 0.45 to 0.75, and no oxide of Hf or Zr could be checked. Other temperatures are nearly unchecked, and the cold values can be much lower still, as Si₃N₄'s was at 100 K.", "cautions": ["Some of these results are doubtful; see the notes after them."], "at_300_k_w_per_m_k": 0.782, "along_x_y_and_z_at_300_k_w_per_m_k": [0.835, 0.731, 0.78], "by_temperature_w_per_m_k": {"100 K": 0.38, "150 K": 0.529, "200 K": 0.641, "250 K": 0.723, "300 K": 0.782, "400 K": 0.858, "500 K": 0.901, "600 K": 0.928}, "notes_on_the_results": {"cautions": ["In this cell, some interpolated modes away from Γ are imaginary, and are left out."]}}, "dielectric_response": {"method": "Perturbation theory in r²SCAN+rVV10 by our DFT code, on a shifted 2×2×2 mesh, with the ions' part from the harmonic modes at Γ. One soft mode can dominate that part in a cell.", "known_error": "These weren't themselves checked against measurements. In 356 oxide cells both constants were a median 2% above those of a method in VASP, whose static constant erred by about 25% against measured oxides. That one was 1.6 to 1.8 times too high for five of nine films with much La or Zr, and only 0.4 to 0.6 of the four highest measured constants, those of Nb₂O₅, SrTa₂O₆, LaLuO₃ and a bismuth borate.", "electronic_dielectric_constant": 3.73, "static_dielectric_constant": 17.9, "mean_born_charges_e": {"Hf": 4.82, "Mg": 2.19, "O": -2.22, "Si": 3.56, "Zr": 4.97}}, "run_times": ["r²SCAN+rVV10 relaxation, perturbation theory with a field and Allen–Feldman sums in our DFT code (99 atoms): 639 s on 16 vCPUs (AMD EPYC)."]}